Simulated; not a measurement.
{"formula": "Fe2OF3", "space_group": "Cm", "property": "relaxed structure and formation energy", "method": {"name": "r²SCAN+U (U = 2.5 eV on Fe)", "program": "dft", "known_error": "On oxides and halides with a U in our tests, it missed measured formation enthalpies by 0.03 eV per atom and volumes by 1% on average. Its competing phases and elements may have used any of our builds. Put on one zero, their energies agreed within 0.13 meV per atom in nine of ten, but about one magnetic run in fifty ended in another state."}, "notes": ["A learned potential took the relaxation's first steps, and DFT finished it. No distortion of lower symmetry was looked for, except any that an order of spins or orbitals brings, so the crystal may be unstable against one.", "The hull is built from a list of measured and predicted phases of these elements, in the same method. Most of those were relaxed by a learned potential and then loosely by DFT, which in a few left the potential's cell as it was.", "The energies of the metals with a U, and of O₂, F₂ and Cl₂, each have a shift that is fitted to measured formation enthalpies.", "In our tests on fluorides of Cr and Co, the method favoured the metal's higher valence by about 0.2 eV per metal atom, which bears on the energy above the hull.", "A label such as Fe1 counts that element's sites, in the structure's order.", "The formation energy is relative to Fe's fitted energy, O₂'s fitted energy and F₂'s fitted energy.", "In our tests on five chlorides and bromides, the gap in r²SCAN with a U was up to 1.5 eV too narrow. We have tested no fluoride, whose gap may be several eV too narrow.", "r²SCAN+U can choose the wrong magnetic order, or give one to a crystal that really has none."], "caution": "Some of these results are doubtful; see the notes after them.", "structure": {"cell": {"a": 8.957, "b": 6.887, "c": 6.228, "beta": 133.19}, "sites": [["Fe", "2a", 0, 0, 0], ["Fe", "2a", 0.0032, 0, 0.5089], ["Fe", "2a", 0.4623, 0, 0.7145], ["Fe", "2a", 0.539, 0, 0.2977], ["O", "2a", 0.1814, 0, 0.4263], ["O", "2a", 0.8275, 0, 0.5945], ["F", "2a", 0.2268, 0, 1.0004], ["F", "2a", 0.7834, 0, 0.0225], ["F", "4b", 0.0021, 0.3072, 0.5258], ["F", "4b", 0.0028, 0.3042, 0.993]], "relaxed_in": "r²SCAN+U (U = 2.5 eV on Fe)", "before_relaxation": {"source": "a calculated one from the Materials Project", "space_group": "Cm", "cell": {"a": 9.17, "b": 6.933, "c": 6.363, "beta": 133.85}, "sites": [["Fe", "2a", 0, 0, 0], ["Fe", "2a", 0.0024, 0, 0.5098], ["Fe", "2a", 0.4628, 0, 0.7146], ["Fe", "2a", 0.5365, 0, 0.2954], ["O", "2a", 0.184, 0, 0.4233], ["O", "2a", 0.8255, 0, 0.5988], ["F", "2a", 0.2241, 0, 0.9968], ["F", "2a", 0.7848, 0, 0.0252], ["F", "4b", 0.0018, 0.3028, 0.5253], ["F", "4b", 0.0024, 0.307, 0.9922]]}}, "values": {"formation_energy_eV_per_atom": -2.281, "energy_above_hull_meV_per_atom": 47, "band_gap_eV": 0.98, "gap_is_direct": false, "least_direct_gap_eV": 1.01, "density_g_per_cm3": 4.38, "volume_Å3_per_atom": 11.67, "magnetic_order": "ferrimagnetic", "kind_of_order_is_decided_in_this_method": true, "net_moment_μB_per_formula_unit": 0.0, "dimensions_of_bonding": 3, "is_polar": true, "nearest_neighbours_Å": {"Fe–O": 1.84, "Fe–F": 1.96}, "neighbours": {"Fe1 and Fe2": "2 O at 1.85 to 1.98 Å and 4 F at 2.03 to 2.23 Å [FeO₂F₄ octahedron, uneven bonds, angles 76 to 104°]", "Fe3 and Fe4": "1 O at 1.84 to 1.89 Å and 5 F at 1.96 to 2.16 Å [FeOF₅ octahedron, uneven bonds, angles 77 to 101°]", "O1 and O2": "3 Fe at 1.84 to 1.98 Å", "F1, F2 and F4": "3 Fe at 2.02 to 2.23 Å", "F3": "3 Fe (1 at 1.96, 1 at 2.12 and 1 at 2.13 Å)"}, "shortest_distances_of_other_pairs_Å": {"Fe–Fe": 3.08}, "lowest_mixture_of_other_formulas": [{"formula": "FeF2", "space_group": "P4_2/mnm", "share_of_atoms": 0.5, "formation_energy_eV_per_atom": -2.537, "structure_is_from": "the Materials Project"}, {"formula": "Fe2O3", "space_group": "R-3c", "share_of_atoms": 0.278, "formation_energy_eV_per_atom": -1.703, "structure_is_from": "the Materials Project"}, {"formula": "FeF3", "space_group": "R-3c", "share_of_atoms": 0.222, "formation_energy_eV_per_atom": -2.638, "structure_is_from": "the Materials Project"}], "energy_above_that_mixture_meV_per_atom": 47}, "notes_on_the_results": {"notes": ["Through their 2 O and 4 F, Fe1 and Fe2 each share edges with 2 Fe, and corners with 8 Fe (Fe–O/F–Fe 123 to 139°). Through their 1 O and 5 F, Fe3 and Fe4 each share edges with 2 Fe, and corners with 8 Fe (Fe–O/F–Fe 123 to 139°).", "Another structure of this formula, one from the Materials Project in space group Amm2, lies 18 meV per atom below the crystal. That structure has a formation energy of −2.299 eV per atom and 11.6 Å³ per atom, and is listed with 6 atoms in its primitive cell. On its own mesh of k-points, that structure's gap is 0.8 eV in r²SCAN+U (a full calculation may find another magnetic order, and a gap that differs by about 1 eV).", "Its opposed Fe moments are equal, as in an antiferromagnet, and it counts as ferrimagnetic only because no symmetry relates their sites.", "Occupations of the d shells' natural orbitals, out of 1 for each spin, with U = 2.5 eV on Fe: Fe1, majority 1.00, 0.99 × 3, 0.98 and minority 0.27, 0.19, 0.13, 0.11, 0.05; Fe2, majority 1.00 × 3, 0.99, 0.97 and minority 0.99, 0.13, 0.05 × 2, 0.03; Fe3, majority 1.00, 0.99 × 4 and minority 0.24, 0.17, 0.14, 0.13, 0.06; Fe4, majority 1.00 × 3, 0.99, 0.98 and minority 0.98, 0.13, 0.05 × 3.", "The electrons with a U may settle in several states, and this is the lowest that a search found in this cell.", "The band gap runs from the top of the valence bands at the zone-boundary point k = (0, 0, 0.5) in the spin of the negative moments to the bottom of the conduction bands at the zone-boundary point k = (1, 0, −0.5) in the other. The least direct gap within one spin lies at the zone-boundary point k = (0, 0, 0.5). Here k is in the reciprocal axes of the conventional cell."]}, "run_times": {"relaxation_and_ground_state": ["The learned potential PET-OMat, first guess at the structure, which DFT may not use (12 atoms): 6 s on 4 vCPUs (AMD EPYC).", "r²SCAN+U single point (12 atoms, 4×4×4 k-mesh, spin-polarised): 1.9 min on 4 vCPUs (Intel Xeon).", "r²SCAN+U search for the lowest filling of the orbitals, 2 runs (12 atoms, 3×3×3 k-mesh, spin-polarised, light settings): 23 s to 8.5 min each on 4 vCPUs (Intel Xeon).", "r²SCAN+U single point, 17 runs (12 atoms): from 15 s (36 k-points, spin-polarised, light settings) to 69 s (4×4×4 k-mesh, spin-polarised) on 4 vCPUs (Intel Xeon), summing to 11 min.", "r²SCAN+U single point, 30 runs (spin-polarised): from 8 s (12 atoms, 180 k-points, light settings) to 51 s (24 atoms, 72 k-points, light settings) on 16 vCPUs, summing to 12 min.", "r²SCAN+U relaxation, 7 runs (spin-polarised): from 15 s (12 atoms, 4×4×4 k-mesh, 11 steps) to 70 s (12 atoms, 5×5×5 k-mesh, 8 steps) on 16 vCPUs, summing to 4.7 min.", "r²SCAN+U single point with band energies, 2 runs (12 atoms, 294 k-points, spin-polarised): 16 s (bands at 239 k-points) and 22 s (bands at 44 k-points) on 16 vCPUs.", "Together these used 6.2 vCPU-hours."]}}